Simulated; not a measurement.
{"film": "amorphous InGaZnO₄ of low density (5.24 g/cm³)", "defect": "an added H₂ molecule", "series": "H₂ molecules in amorphous InGaZnO₄ of low density (5.24 g/cm³), from site to site", "method": "Plane-wave PAW DFT in our DFT code, at the one k-point (¼, ¼, ¼) and at the film's own fixed lattice. r²SCAN found the structures, with the middle of a smooth cutoff at 330 eV in the searches and then at 540 eV. HSE06, DD-PBE0 and HISS are single points at those structures, at 510 eV. DD-PBE0 has 1/ε∞ = 0.307 of exact exchange, by the film's calculated ε∞, and HISS is a double range-separated hybrid. An even number of electrons was relaxed without spin, and then tested for a lower magnetic state in r²SCAN, but in the hybrids only at saddles with a narrow gap. \"HSE06, relaxed\" is no single point, but has each structure converged again in HSE06. At each charge DFT relaxed starting structures about the site, and for a full shell that stayed there a learned potential proposed more. The lowest form at the site was taken, which needn't be the lowest in the cell. Where hops were searched, it then settled, step by step, into any lower minimum that it reaches with its electrons kept, either over less than 0.2 eV or, if that minimum is no hop away, by a way no higher than its lowest hop. Values are for the settled form unless they say otherwise. Only intact H₂ was searched, and a split pair may lie lower. Its turning is treated as a harmonic vibration, which is crude in a wide void. A formation energy has the Fermi level at the conduction edge, counts O from ½O₂ and H from ½H₂ at rest, and has Kumagai and Oba's correction for a charge's images. A level (q/q′) is the Fermi level at which those charges tie. Levels are counted from the same method's conduction edge in the perfect cell, with its atoms at rest, so a negative one is in the gap and a positive one in the band. That edge is at Γ, from a 2×2×2 mesh. Electrons that spread over more than a quarter of the atoms are the band's, and give no value. Atoms' shares and charges, lengths and harmonic wavenumbers are r²SCAN's. A free energy adds the ideal gas and three modes for each atom that comes or goes, and no other change in the film's vibrations or edges. To see whether the glass itself had relaxed, each full shell's form was undone, with any missing O put back in the best of up to 25 holes. A form one hop away wasn't, and may include such a gain. It's the end of one of the lowest few hops, and others may end lower. In, Ga and Zn count as bonded to O within 2.65, 2.35 and 2.5 Å, and to H within 2.45, 2.2 and 2.25. A bond to O is broken or made if it passes that by 0.15 Å on both sides. Coordinates are in Å from the O, the vacant site, the H or the middle of two H.", "film's_making": "The film is modelled by 8 cubic, periodic and stoichiometric cells of 168 atoms, with no surface and no hydrogen of their own. A learned potential cooled each from a melt, at 10 K/ps from 1,900 to 700 K, in a swollen box that it then released, which left it less dense, with wider voids. r²SCAN relaxed the cells to zero pressure, though a cube keeps a shear stress of about 1 GPa, and aged them: it put a vacancy (neutral, and +2) or a proton at each O, or a hydride beside each metal atom, relaxed, undid that and relaxed again, and kept any form that was over 0.04 eV lower with no O–O or metal–metal bond. A wider search can still find lower ones. A sputtered or ALD film isn't made so, and its structure may differ.", "known_errors": "At 34 sites r²SCAN's search was repeated with twice the effort and another seed. Of their 60 forms, 49 kept their energy within 0.05 eV. Seven came out lower, by up to 0.4 eV (about 30% of r²SCAN's gap), and four higher, by up to 0.75. Forms in five compositions were relaxed again in cells eight times as large, in r²SCAN at the lower cutoff and with no new search. Some bare vacancies then gave their electrons to the band, and fell by 0.4 to 1.5 eV (30% of r²SCAN's gap or more), so the small cell can hold forms that a film wouldn't. They were all three neutral ones whose filled level lay within 0.3 eV of the conduction edge, three of 13 from there to 0.7, and seven of nine at +1 within 0.6, but none of 13 deeper forms. With electrons kept at the defect, 39 levels moved by 0.05 eV (root mean square; 4% of that gap), and 81 formation energies by 0.06, but 20 others, in which more than five atoms move over 0.5 Å, by 0.18 (15%). At the same structures, 16 r²SCAN levels differed in VASP by 0.04 eV, and 40 formation energies by 0.07 (root mean squares; 3 and 5% of the gap). From each method's conduction edge, 29 levels lay on average 0.57 eV higher in r²SCAN than in the RPA with G₀W₀'s edge, and 0.40 higher in HSE06 (19 and 14% of G₀W₀'s gap). DD-PBE0's and HISS's differed from the RPA's by 2 and 5% of it (root mean squares), though their gaps are 17% wider.", "lab_check": "We found no measured energy of H₂ in such a film, so that is unchecked. In crystalline ZnO, r²SCAN's harmonic H–H stretch was 1.4% under the one that measured lines imply.", "cell": {"atoms": "In24 Ga24 Zn24 O96", "side_Å": 13.11, "film's_density_g/cm³": 5.24}, "site": "cell 2, site 76, an O that was chosen beside its cell's widest void", "cell's_gap_eV": {"r²SCAN": 1.27, "HSE06": 2.42, "DD-PBE0": 3.67, "HISS": 3.29, "HSE06, relaxed": 2.49}, "charges": [{"charge": "0", "starting_structures": "33, of which 2 went to another place or bonding", "hydrogen_is": "H₂", "hydrogen": [{"nearest_O_Å": 2.89, "other_H_Å": 0.75, "Bader_charge_e": -0.02}, {"nearest_O_Å": 2.615, "other_H_Å": 0.75, "Bader_charge_e": 0.02}], "from_the_chosen_site_Å": 2.9, "film's_change": {"furthest_move": "In by 0.01 Å"}, "atoms_within_3.5_Å_xyz": "H -0.14 0.21 -0.27; H 0.14 -0.21 0.27; O -0.18 -0.56 2.85; In 2.56 -0.04 -1.53; In -1.62 0.88 2.53; O 1.80 1.83 -1.81; O -2.46 0.03 -1.99; O 2.61 -1.77 -0.44; O -2.09 -2.51 -0.57; O 0.56 -0.15 -3.45", "H's_wavenumbers_cm⁻¹": [4290, 514, 300, 218, 142, 121], "formation_energy_eV": {"r²SCAN": -0.11, "HSE06": -0.04, "DD-PBE0": -0.04, "HISS": -0.06, "HSE06, relaxed": -0.03}, "a_lower_form_one_hop_away": {"hop": "from H₂ to one H on metal and a hydroxyl", "barrier_in_r²SCAN_eV": 0.73, "formation_energy_eV": {"r²SCAN": -0.42, "HSE06": -0.45, "DD-PBE0": -0.5, "HISS": -0.54, "HSE06, relaxed": -0.47}}, "to_add_for_a_free_energy_eV": {"for its H, against 0.05 bar of H₂": {"100 °C": 0.49, "250 °C": 0.66, "400 °C": 0.83}}}], "note_on_the_runs": "A run of rough relaxations has up to four, with the time of all and the steps of the longest.", "run_times": ["rough r²SCAN relaxations of a search, in our DFT code, 11 runs (168 to 170 atoms): 63 to 479 s each on 8 vCPUs (AMD EPYC).", "relaxations with a learned potential, and not DFT (170 atoms): 9 s on one shared H100.", "r²SCAN relaxation and single point, in our DFT code, 2 runs (168 to 170 atoms): 241 to 263 s each on 8 vCPUs (AMD EPYC, Intel Xeon).", "single points in HSE06, DD-PBE0, HISS, with the search for lower states, in our DFT code, 2 runs (168 to 170 atoms): 42 to 43 s each on one H200.", "HSE06 relaxation and single point, in our DFT code, 2 runs (168 to 170 atoms): 25 to 28 s each on one H200.", "r²SCAN force constants by finite differences, in our DFT code (170 atoms): 431 s on 8 vCPUs (AMD EPYC).", "the molecule H₂ in each method, in our DFT code (2 atoms): 47 s on one H200.", "single points in r²SCAN, HSE06, DD-PBE0, HISS, with the search for lower states, in our DFT code (168 atoms): 124 s on one H200.", "single points in HSE06, with the search for lower states, in our DFT code (168 atoms): 39 s on one H200."]}